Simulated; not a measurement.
{"formula": "Ba3Fe2RhO9", "space_group": "P-3m1", "property": "orbital make-up of the electronic states", "method": {"name": "r²SCAN+U (U = 2.5 eV on Fe), with Löwdin's projections of the states", "program": "our DFT code", "known_error": "In our tests on eleven compounds of Cr to Ni, VASP's U, which acts on other orbitals than our DFT code's, gave the d states 1 to 9 points more of the valence edge, in one made the lowest empty state another band's, and moved the d states' centre up by up to 0.4 eV and the anion's p down by up to 0.6 in the five where those were compared, while another choice of orbitals often changes a share by 10 to 60% of itself."}, "notes": ["Our DFT code projects the states on free atoms' orbitals, made orthogonal by Löwdin's method, and our own script averages over energy, so counts and shares are approximate.", "A shell's centre is the mean energy of the middle 80% of its filled states, over all its element's atoms, and its marks are the means around their 10% and 90% points. Its count includes its share of the bonds, so a formally empty shell has one too.", "What a shell has below the lowest energy that is counted, as in the 2s bands of N, O and F, is left out, so its count can be short.", "Energies are from the valence-band top, and states are counted down to −12 eV, or −17 for Ba 5p. A shell may have gaps between its marks, so its centre is a mean and needn't be a level. Weight in a distant band can pull a mark far out, and the centre too.", "The U lowers the filled states of the shell that it acts on and raises the empty ones, so these figures depend on its size.", "The shares of the highest filled and the lowest empty state are means over any states that are degenerate with them. Those within 0.3 eV can differ, since a flatter band nearby can outweigh that state.", "The rest of the states lies in shells that aren't named, such as most elements' outer s, or in no orbital, as between the atoms. Most metals' empty p shells aren't projected on, so their neighbours' counts and shares take in part of that weight.", "The empty d shell of Ba is projected on for the shares, and not for the counts.", "The d shell of Ba is wide enough to take in part of the neighbours' states, so its weight in the filled states can be too high.", "These states are calculated without spin–orbit coupling, which would split Ba 5p.", "The remaining notes are on the crystal's structure and ground state.", "r²SCAN+U can choose the wrong magnetic order, or give one to a crystal that really has none."], "caution": "The crystal's structure or ground state is in some doubt; see the notes after the results.", "values": {"filled_shells": {"Ba 5p": {"electrons_per_atom": 5.9, "centre_eV": -10.17, "lower_mark_eV": -10.5, "upper_mark_eV": -8.6}, "Fe 3d": {"electrons_per_atom": 5.7, "centre_eV": -5.17, "lower_mark_eV": -6.5, "upper_mark_eV": -1.3}, "Rh 4d": {"electrons_per_atom": 6.6, "centre_eV": -4.56, "lower_mark_eV": -6.2, "upper_mark_eV": -0.8}, "O 2p": {"electrons_per_atom": 5.1, "centre_eV": -2.03, "lower_mark_eV": -5.3, "upper_mark_eV": -0.4}}, "shares_within_0.3_eV_of_the_valence_band_top_percent": {"O 2p": 87, "Rh 4d": 5, "Fe 3d": 4, "Ba 5d": 2, "the rest": 2}, "shares_within_0.3_eV_of_the_conduction_band_bottom_percent": {"O 2p": 49, "Rh 4d": 41, "Ba 5d": 4, "Fe 3d": 2, "the rest": 3}, "shares_of_the_highest_filled_state_percent": {"O 2p": 99, "the rest": 1}, "shares_of_the_lowest_empty_state_percent": {"O 2p": 44, "Rh 4d": 44, "Ba 5d": 6, "Fe 3d": 2, "the rest": 4}}, "structure": {"cell": {"a": 5.693, "c": 6.982}, "sites": [["Ba", "1a", 0, 0, 0], ["Ba", "2d", "1/3", "2/3", 0.3359], ["Fe", "2d", "1/3", "2/3", 0.8543], ["Rh", "1b", 0, 0, 0.5], ["O", "3e", 0.5, 0, 0], ["O", "6i", 0.1618, 0.8382, 0.6605]], "relaxed_in": "r²SCAN+U (U = 2.5 eV on Fe)", "starting_structure": "a calculated one from the Alexandria database"}, "ground_state": {"method": "r²SCAN+U", "program": "our DFT code", "energy_above_hull_meV_per_atom": 15, "magnetic_order": "antiferromagnetic"}, "notes_on_the_results": {"notes": ["The highest energy at which Ba 5p holds most of the states is −9.80 eV, and the next band begins 3.00 eV above that.", "The remaining notes are on the crystal's structure and ground state.", "The crystal lies 15 meV per atom above another structure of this formula, one built by analogy with a form of Ba₃Fe₂TiO₉, in space group P6_3mc.", "The electrons with a U may settle in several states, and this is the lowest that a search found in this cell.", "The crystal has moments on Rh, which has no U, and in our tests on such compounds the gap in r²SCAN+U was typically a third of HSE06's.", "The ground state leaves out spin–orbit coupling, which is strong on Rh, and can change or remove the moments, and with them the order and any gap."]}, "run_times": {"this_property": ["Our DFT code, r²SCAN+U single point with density of states, 2 runs (30 atoms, 108 k-points, 484-point k-mesh for the density of states, spin-polarised): 53 s each on 16 vCPUs (AMD EPYC).", "Of these, the runs added for the analysis of the shells (methods run: r²SCAN+U) used 14 vCPU-minutes.", "Of these, the runs added for the analysis of the band edges (methods run: r²SCAN+U) used 14 vCPU-minutes.", "A calculation may also rest on runs that weren't added for it."]}}